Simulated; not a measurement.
{"formula": "La6MgIn5", "space_group": "Cmmm", "property": "orbital make-up of the electronic states", "method": {"name": "r²SCAN, with Löwdin's projections of the states", "program": "our DFT code", "known_error": "In our tests on 61 crystals, our DFT code and VASP agreed within 0.05 eV on a centre and 1 point on a share nine times in ten, but another choice of orbitals often changes a share by 10 to 60% of itself, and typically moves a centre by 0.1 eV, or by 0.3 for an early metal's d and 0.7 for a metal's p."}, "notes": ["Our DFT code projects the states on free atoms' orbitals, made orthogonal by Löwdin's method, and our own script averages over energy, so counts and shares are approximate.", "A shell's centre is the mean energy of the middle 80% of its filled states, over all its element's atoms, and its marks are the means around their 10% and 90% points. Its count includes its share of the bonds, so a formally empty shell has one too.", "Energies are from the Fermi level, and states are counted down to −12 eV, or −17 for La 5d, In 5s and In 5p. A shell may have gaps between its marks, so its centre is a mean and needn't be a level. Weight in a distant band can pull a mark far out, and the centre too.", "Densities of states are of both spins, and are converged to about 5%, except beside narrow peaks and in dips. Those at the Fermi level are averaged over about 0.1 eV, so beside a steep edge they take in its tail.", "The rest of the states lies in shells that aren't named, such as most elements' outer s, or in no orbital, as between the atoms. Most metals' empty p shells aren't projected on, so their neighbours' counts and shares take in part of that weight.", "The d shell of La is wide enough to take in part of the neighbours' states, so its weight in the filled states and at the Fermi level can be too high.", "The f shell of La is empty in the free atom, so its count is mixed in from other states, and its weight in the filled states and at the Fermi level depends much on the projection.", "These states are calculated without spin–orbit coupling, which would split In 5p."], "structure": {"cell": {"a": 5.602, "b": 16.877, "c": 7.902}, "sites": [["La", "4k", 0, 0, 0.2546], ["La", "8n", 0, 0.3307, 0.2488], ["Mg", "2b", 0.5, 0, 0], ["In", "2c", 0.5, 0, 0.5], ["In", "4i", 0, 0.1592, 0], ["In", "4j", 0, 0.1661, 0.5]], "relaxed_in": "r²SCAN", "starting_structure": "a calculated one from the Alexandria database"}, "values": {"filled_shells": {"La 5d": {"electrons_per_atom": 2.2, "centre_eV": -1.58, "lower_mark_eV": -5.0, "upper_mark_eV": -0.2}, "La 4f": {"electrons_per_atom": 0.1, "centre_eV": -0.88, "lower_mark_eV": -2.9, "upper_mark_eV": -0.2}, "In 5s": {"electrons_per_atom": 1.2, "centre_eV": -5.3, "lower_mark_eV": -6.1, "upper_mark_eV": -3.7}, "In 5p": {"electrons_per_atom": 2.0, "centre_eV": -1.38, "lower_mark_eV": -3.2, "upper_mark_eV": -0.4}}, "states_at_the_fermi_level_per_eV_per_atom": 0.62, "mean_states_per_eV_per_atom_in_ranges_from_the_fermi_level": {"−1.5 to 0 eV": 0.84, "−0.3 to 0 eV": 0.89, "0 to 0.3 eV": 0.46, "0 to 1.5 eV": 1.17}, "shares_at_the_fermi_level_percent": {"La 5d": 69, "In 5p": 17, "La 4f": 6, "In 5s": 2, "the rest": 6}, "states_at_the_fermi_level_per_eV_per_atom_of_its_element": {"La 5d": 0.86, "La 4f": 0.071, "In 5s": 0.033, "In 5p": 0.26}}, "ground_state": {"method": "r²SCAN", "program": "our DFT code", "energy_above_hull_meV_per_atom": 26, "magnetic_order": "none"}, "notes_on_the_results": {"notes": ["Within 1.5 eV of the Fermi level the density of states, per eV and atom and averaged over about 0.1 eV, is highest (2.09) at +0.85 eV. Within 1.5 eV of the Fermi level it is lowest (0.31) at +0.35 eV."]}, "run_times": {"this_property": ["Our DFT code, r²SCAN single point with density of states (12 atoms, 245 k-points, 1,521-point k-mesh for the density of states): 56 s on 16 vCPUs (AMD EPYC)."]}}